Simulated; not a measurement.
{"formula": "YAgTeSe", "space_group": "P2_1", "property": "spin–orbit splittings at the band edges", "method": {"name": "r²SCAN with spin–orbit coupling", "program": "dft", "known_error": "In our tests on 11 semiconductors with no atom heavier than tellurium, r²SCAN's split-off energies were typically 5% under the measured ones (in Carrier and Wei, arXiv:cond-mat/0403409), while its gaps are usually too narrow, and its spin splittings have had only one test against measurement (Sakano et al., arXiv:1205.3005)."}, "notes": ["The bands, and so the gap, were made self-consistent with spin–orbit coupling, with no atom moved.", "Coordinates of k are in the reciprocal axes of the conventional cell.", "The remaining notes are on the crystal's structure and ground state.", "r²SCAN+rVV10 puts Cu's and Ag's filled d levels too high, so such a compound's gap is typically 0.6 to 1.1 eV too narrow, and can close."], "values": {"r²SCAN_gap_without_the_coupling_eV": 1.06, "r²SCAN_gap_with_the_coupling_eV": 1.0, "valence_top_at": "near k = (0, 0, 0.02)", "conduction_bottom_at": "near k = (0.03, 0, 0.01)", "valence_spin_splitting_meV": 7, "valence_spin_splitting_coefficient_α_eV_Å": 0.26, "conduction_spin_splitting_meV": 8}, "structure": {"cell": {"a": 4.435, "b": 6.944, "c": 6.935, "beta": 91.11}, "sites": [["Ag", "2a", 0.0024, 0, 0.2471], ["Y", "2a", 0.2107, 0.4832, 0.2757], ["Te", "2a", 0.2921, 0.1963, 0.9476], ["Se", "2a", 0.2717, 0.7889, 0.546]], "relaxed_in": "r²SCAN+rVV10", "starting_structure": "a calculated one from the Open Quantum Materials Database"}, "ground_state": {"method": "r²SCAN+rVV10", "program": "dft", "energy_above_hull_meV_per_atom": 48, "magnetic_order": "none"}, "notes_on_the_results": {"notes": ["Without the coupling, neither edge is a threefold level that lies clear of the other bands, so no split-off energy is given.", "Spins at the valence edge: the band's two branches lie 7.0 meV apart. The edge lies 0.019 Å⁻¹ from Γ, where time reversal makes them meet, and 1.1 meV higher than the band there. Near Γ they part by 2αk, with a linear coefficient α of 0.26 eV Å roughly along [2 0 1], 0.09 along [3 0 −2], and next to nothing at right angles to both. The edge's offset is partly in a direction with less splitting, and parts the levels only as 0.014 Å⁻¹ would at the largest α. The spins keep mostly to one axis, along [2 0 −3]. Their component along it makes up 91% of their squared length, with each direction of k weighted by its splitting squared. Rashba's pattern makes up 70% of the spins' squared length, with the same weights.", "Spins at the conduction edge: the band's two branches lie 8.2 meV apart. The edge lies 0.045 Å⁻¹ from Γ, where time reversal makes them meet, and 8.4 meV lower than the band there. That is more than the splitting, so the edge has been moved by something else, and no linear coefficient describes it. Close to Γ the band's branches part by 2αk, with α of 0.11 eV Å across [0 1 0] and next to nothing along it, which doesn't count as the edge's."]}, "run_times": {"this_property": ["r²SCAN single point, 2 runs (8 atoms): 10 s (48 k-points) and 20 s (180 k-points) on 4 vCPUs (AMD EPYC).", "r²SCAN single point with band energies, 3 runs (8 atoms, 48 k-points): from 12 s (bands at 15 k-points) to 26 s (bands at 111 k-points) on 4 vCPUs (AMD EPYC), summing to 50 s.", "r²SCAN+SOC single point with band energies (8 atoms, 48 k-points, with a search for the band edges over many further k-points): 59 s on 16 vCPUs (AMD EPYC).", "Together these used 21 vCPU-minutes."]}}